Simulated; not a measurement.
{"formula": "KCrVCl6", "space_group": "P-31c", "property": "refractive index and optical absorption", "method": {"name": "r²SCAN+U+rVV10 by independent particles, moved to HSE06's gap, without excitons, local fields, phonons or spin–orbit coupling", "program": "dft", "known_error": "We have no test on magnets, and in our tests on 54 other crystals with direct gaps over 1.2 eV, it missed the refractive index measured below the gap by 3% on average."}, "notes": ["In a magnet one shift for all transitions is crude, and those within an ion's own shell, which colour many such crystals, are missing.", "HSE06 can hold up moments and open a false gap in a compound that is really a metal, as many with one d electron or a mixed valence are.", "The onsets share the error of HSE06's gap. In our tests on 44 magnetic insulators of 3d metals, HSE06 missed the measured gap, mostly an edge of absorption, by 0.7 eV on average, and was usually too wide.", "The remaining notes are on the crystal's structure and ground state.", "In our tests on five chlorides and bromides, the gap in r²SCAN with a U was up to 1.5 eV too narrow.", "r²SCAN+U+rVV10 can choose the wrong magnetic order, or give one to a crystal that really has none."], "caution": "The crystal's structure or ground state is in some doubt; see the notes after the results.", "values": {"refractive_index_at_long_wavelengths": 1.84, "electronic_permittivity": 3.37, "refractive_index_at_589_nm": 2.61, "refractive_index_at_589_nm_by_polarisation": {"across c": 2.96, "along c": 1.77}, "birefringence_at_long_wavelengths": 0.113, "birefringence_at_589_nm": 1.195, "abbe_number": null, "onset_of_direct_absorption_at_1_per_μm_eV": 2.0, "onset_above_band_gap_eV": 0.0, "onset_of_direct_absorption_at_10_per_μm_eV": 2.07, "direct_absorption_at_589_nm_per_μm": 18, "efficiency_of_an_ideal_solar_cell_0.5_μm_thick_by_direct_absorption_percent": 8.7}, "structure": {"cell": {"a": 6.268, "c": 13.672}, "sites": [["K", "2b", 0, 0, 0], ["Cr", "2c", "1/3", "2/3", 0.25], ["V", "2d", "2/3", "1/3", 0.25], ["Cl", "12i", 0.0134, 0.3699, 0.1504]], "relaxed_in": "r²SCAN+U+rVV10 (U = 1 eV on Cr and 1 eV on V)", "starting_structure": "a calculated one from the Alexandria database"}, "ground_state": {"method": "r²SCAN+U+rVV10", "program": "dft", "energy_above_hull_meV_per_atom": 12, "magnetic_order": "ferromagnetic", "kind_of_order_is_decided_in_this_method": false}, "notes_on_the_results": {"notes": ["Every transition is moved up by 0.94 eV, which makes the least direct gap 1.99 eV, as in HSE06. That is also its band gap.", "The transition across r²SCAN+U+rVV10's least direct gap, at M, is forbidden or nearly so: its Kane energy 2|p|²/m is under 0.01 eV. The first transition at that point whose mean Kane energy is 1 eV or more lies 3.05 eV higher. But absorption is strong just above that gap, so the transition across the least direct gap doesn't describe the edge.", "The polarisations' onsets lie close together: their spread, from where one reaches 1 per μm to where all do, is 0.02 eV.", "Up to 9 eV, the mean ε₂, smoothed by 0.1 eV, has 6 peaks, of which the lowest in energy and the most prominent are 2.8 at 2.1 eV, 1.7 at 5.1 eV, 3.1 at 6.4 eV and 3.2 at 8.1 eV.", "Light of 589 nm lies above the direct gap, so the index there is the real part of a complex one, which we haven't tested and which can change fast with the wavelength. The mean index doesn't rise from 656 nm to 486, where it is 2.09 and 1.67, so it has no Abbe number.", "Sunlight (AM1.5G) offers 14.8 mA/cm² above the band gap of 1.99 eV, of which a film 500 nm thick on a mirror, with no reflection at its front, absorbs 5.7. With only the radiative loss of a perfect absorber with that gap, a film's efficiency would be 8.7%.", "The remaining notes are on the crystal's structure and ground state.", "The magnetic order is undecided, since the lowest states are too close to rank with confidence."]}, "run_times": {"this_property": ["HSE06 single point (18 atoms, 32 k-points, spin-polarised): 45 s on 16 vCPUs (Intel Xeon).", "r²SCAN+U+rVV10 single point with independent-particle optics (18 atoms, 108 k-points, 188 bands, k·p interpolation between the k-points, spin-polarised): 77 s on 16 vCPUs (Intel Xeon).", "r²SCAN+U+rVV10 single point with independent-particle optics (18 atoms, 108 k-points, 1 k-point for the optics, 48 empty bands, spin-polarised): 51 s on 16 vCPUs (Intel Xeon).", "Together these used 46 vCPU-minutes."]}}